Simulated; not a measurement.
{"formula": "Li2USe3", "space_group": "C2/m", "property": "band gap", "method": {"name": "HSE06, without phonons or spin–orbit coupling", "program": "dft", "known_error": "We have no test on such magnets, and in our tests on four magnetic dioxides of actinides HSE06 missed the measured gap by 0.3 eV on average."}, "notes": ["The least direct gap is taken within one spin.", "HSE06's band edges were sought on its k-mesh, at points where the ground state's bands lie at or near their edges, and where its own levels pointed to a narrower gap. So a place that symmetry doesn't fix is usually taken from those bands, and is only rough.", "HSE06 with spin–orbit coupling isn't set up here for magnets.", "Spin–orbit coupling, which is left out, splits a partly filled f shell, and may change this gap markedly.", "Coordinates of k are in the reciprocal axes of the conventional cell.", "The remaining notes are on the crystal's structure and ground state.", "A partly filled 5f shell has several states in r²SCAN, and a calculation can end in one that is up to 0.1 eV per atom above the lowest, with another gap and another ranking of the magnetic orders.", "The ground state's moments on uranium are the spins alone, without the orbital moments that spin–orbit coupling brings. The real moments on uranium, and their order, may be quite different, or they may vanish.", "r²SCAN puts the filled 5f levels of uranium too high and the empty ones too low, which can close a gap, and then makes its magnetic order unreliable.", "r²SCAN can give a metal moments that are too large, or that the real one lacks, and can choose the wrong order."], "caution": "Some of these results are doubtful; see the notes after them.", "structure": {"cell": {"a": 7.029, "b": 12.192, "c": 6.853, "beta": 110.02}, "sites": [["Li", "2a", 0, 0, 0], ["Li", "2d", 0, 0.5, 0.5], ["Li", "4g", 0, 0.3316, 0], ["U", "4h", 0, 0.1666, 0.5], ["Se", "4i", 0.2425, 0, 0.7541], ["Se", "8j", 0.2471, 0.1699, 0.2515]], "relaxed_in": "r²SCAN", "starting_structure": "a calculated one, made by putting other elements into a structure from the Materials Project or the Crystallography Open Database and relaxing it with the learned potential PET-OMat"}, "values": {"band_gap_eV": 2.0, "gap_type": "indirect", "valence_top_at": "Γ", "conduction_bottom_at": "near k = (0.25, 0.25, −0.25)", "least_direct_gap_eV": 2.06, "least_direct_gap_at": "Γ", "band_gap_with_spin_orbit_eV": null}, "ground_state": {"method": "r²SCAN", "program": "dft", "energy_above_hull_meV_per_atom": 0, "band_gap_eV": 0.0, "band_gap_with_spin_orbit_eV": 0.0, "magnetic_order": "ferromagnetic", "kind_of_order_is_decided_in_this_method": false}, "notes_on_the_results": {"notes": ["Both edges belong to the majority spin.", "HSE06's state is the lower of two that were found with the d or f orbitals filled differently, by 3 meV per atom.", "The structure was relaxed as a metal's, since r²SCAN leaves it no gap.", "The remaining notes are on the crystal's structure and ground state.", "The magnetic order is undecided, since the lowest states are too close to rank with confidence.", "The ground state's bands, in r²SCAN, touch or overlap only slightly, and that functional can close a real gap."]}, "run_times": {"this_property": ["HSE06 single point with band energies (12 atoms, 4×4×4 k-mesh, bands at 4 k-points, spin-polarised): 21 min on 16 vCPUs (AMD EPYC).", "HSE06 single point with band energies (12 atoms, 4×4×4 k-mesh, bands at 4 k-points, spin-polarised): 10 min on 32 vCPUs (Intel Xeon).", "PBEsol+U single point, 2 runs (12 atoms, 12 k-points, spin-polarised): 12 to 38 s each on 4 vCPUs (Intel Xeon).", "PBEsol+U search for the lowest filling of the orbitals (12 atoms, 12 k-points, spin-polarised, light settings): 7.0 min on 4 vCPUs (Intel Xeon).", "Together these used 12 vCPU-hours."]}}